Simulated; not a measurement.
{"formula": "KNaCe2Br8", "space_group": "P2/m", "property": "magnetic ground state among collinear orders", "method": {"name": "r²SCAN+U (U = 1 eV on Ce)", "program": "dft", "known_error": "On oxides and halides of Ce and uranium we have tested it on only two measured magnets, which are too few to give its error."}, "notes": ["The moments are spins alone, and a site's is that within a sphere whose radius is about 0.4 of its atom's shortest bond.", "The electrons with a U may settle in several states, and this is the lowest that a search found in this cell. The moment on Ce is the spin alone, without the orbital moment, which opposes the spin and is usually larger.", "In our tests on UO₂, CeO₂ and CeF₃, the gap in r²SCAN+U was about 1 to 3 eV too narrow (against the measured gaps in Chen and Kaltsoyannis, J. Phys. Chem. C 126, 11426, 2022; Lukens et al., Chemical Science, 2023; and Itoh et al., Journal of Luminescence, 2009)."], "caution": "Some of these results are doubtful; see the notes after them.", "values": {"magnetic_order": "antiferromagnetic", "kind_of_order_is_decided_in_this_method": false, "net_moment_μB_per_formula_unit": 0.0, "site_moments_μB": {"Ce": [1.01, -1.01]}, "list_of_orders": [{"order": "spins opposed in all of the Ce–Ce pairs at 4.45 Å, all at 4.62 Å, all at 6.88 Å and none at 7.20 Å", "energy_meV_per_magnetic_atom": -0.2}, {"order": "spins opposed in all of the Ce–Ce pairs at 4.45 Å, all at 4.62 Å, none at 6.88 Å and all at 7.20 Å", "energy_meV_per_magnetic_atom": -0.2}, {"order": "the ground state's order (spins opposed in all of the Ce–Ce pairs at 4.45 Å, all at 4.62 Å, none at 6.88 Å and none at 7.20 Å)", "energy_meV_per_magnetic_atom": -0.2}, {"order": "spins opposed in all of the Ce–Ce pairs at 4.45 Å, all at 4.62 Å, all at 6.88 Å and all at 7.20 Å", "energy_meV_per_magnetic_atom": -0.1}, {"order": "parallel spins", "energy_meV_per_magnetic_atom": 0}]}, "structure": {"cell": {"a": 6.881, "b": 9.062, "c": 7.198, "beta": 93.05}, "sites": [["K", "1a", 0, 0, 0], ["Na", "1b", 0, 0.5, 0], ["Ce", "2l", 0.5, 0.2547, 0.5], ["Br", "2m", 0.274, 0, 0.6385], ["Br", "2n", 0.2691, 0.5, 0.6518], ["Br", "4o", 0.2508, 0.2689, 0.1695]], "relaxed_in": "r²SCAN+U (U = 1 eV on Ce)", "starting_structure": "a calculated one from the Alexandria database"}, "ground_state": {"method": "r²SCAN+U", "program": "dft", "energy_above_hull_meV_per_atom": 52}, "notes_on_the_results": {"notes": ["By their coarse meshes of k-points, the list's energies can be several meV off.", "The lowest orders that were compared lie within 1 meV per magnetic atom of each other, so in this method the crystal would order only below about 10 K, if at all, unless other pairs of spins couple more strongly.", "The magnetic order is undecided, since the lowest states are too close to rank with confidence. One of them has a net moment of 2.0 μB per formula unit, and the values are for another. Spins are opposed in all of the Ce–Ce pairs at 4.45 Å and in all at 4.62 Å. The spins form alternating (010) layers, 4.5 to 4.6 Å apart.", "This is the lowest state found from 17 collinear starts. The list's distances and energies, per Ce, are from rougher runs with fewer k-points, on the structure relaxed from parallel spins. With the full k-points, and relaxed only where that promised a gain, this state lies 0.2 meV per Ce below parallel spins. Relaxing this order promised next to no gain, so its structure is the one to which the parallel start relaxed. The gap depends on the order: in r²SCAN+U and on the same k-points, another state, with a net moment of 2.0 μB per formula unit, has a gap that is 0.06 eV narrower. The list leaves out further states, from −0.1 up."]}}